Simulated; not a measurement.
{"formula": "Sc3RhIr2Sn3", "space_group": "P-62m", "property": "optical response and colour of a metal", "method": {"name": "r²SCAN", "program": "dft", "known_error": "In our tests on 21 metals, its reflectance near 633 nm missed the measured one by 4 percentage points in the median, but by 19 to 28 in copper, TiN and AuAl₂, and in an earlier test by 38 in VN."}, "notes": ["The spectrum is that of independent particles, without local fields or spin–orbit coupling. The free electrons' damping isn't calculated, but taken as 0.1 eV. The transitions between bands are smeared by 0.1 eV, and their lifetimes, which would smooth peaks and dips, are left out.", "A reflectance is a flat surface's at normal incidence, and the colour is that of its mirror reflection in daylight. They and ε are means over polarisations. The film is free-standing and has that mean ε, and the sunlight is AM1.5G. The sphere is far smaller than the wavelength, and a value for a range is a mean over photon energy.", "The lowest plasmon is taken as the first energy at which ε₁ rises through zero with an ε₂ under 2, or under 5 if that zero is sharp. The strongest peak of energy loss can lie far higher."], "values": {"unscreened_plasma_energy_of_free_electrons_eV": 3.56, "least_unscreened_plasma_energy_over_polarisations_eV": 2.87, "polarisation_of_plasmon_and_onset": "along c", "lowest_plasmon_eV": 1.32, "interband_onset_eV": null, "width_of_clear_window_above_plasmon_eV": 0.0, "reflectance_percent": {"450 nm": 48, "550 nm": 47, "633 nm": 46, "650 nm": 45}, "permittivity_at_633_nm": {"ε1": 15, "ε2": 16}, "interband_ε2": {"0.5 eV": 37, "0.75 eV": 11, "1 eV": 5.4, "1.25 eV": 6.4, "1.5 eV": 12, "2 eV": 17, "3 eV": 18, "5 eV": 11}, "colour_CIELAB": {"L*": 74, "a*": -1, "b*": -1, "C*": 2}, "sunlight_absorbed_by_an_opaque_piece_percent": 51, "daylight_through_a_10_nm_film_percent": 22, "width_of_hyperbolic_range_eV": 0.28, "absorption_of_a_small_sphere_in_water_um2_per_um3": {"400 to 700 nm": 9.7, "700 to 1350 nm": 5.6}, "mean_interband_ε2_from_800_to_2500_nm": 12}, "structure": {"cell": {"a": 7.552, "c": 3.397}, "sites": [["Sc", "3f", 0.3965, 0, 0], ["Rh", "1a", 0, 0, 0], ["Ir", "2d", "1/3", "2/3", 0.5], ["Sn", "3g", 0.7248, 0, 0.5]], "relaxed_in": "r²SCAN", "starting_structure": "a calculated one from the Open Quantum Materials Database"}, "ground_state": {"method": "r²SCAN", "program": "dft", "energy_above_hull_meV_per_atom": 0, "magnetic_order": "none"}, "notes_on_the_results": {"notes": ["The free electrons' plasma energy is 3.56 eV (2.9 across c and 4.7 along c). The plasmon is given for light polarised along c, where the crystal conducts best. With the transitions between bands, the lowest plasmon lies at 1.32 eV, where that polarisation's ε₁ rises through zero and ε₂, with the free electrons' part, is 5.0. With such a loss a zero counts only if its width is under a fifth of its energy, and this one's width is 0.19 eV, which depends on the assumed damping. By axis, the lowest plasmons are: none under 8 eV (a zero at 0.86 eV is too damped) across c and 1.32 eV along c.", "Up to 8 eV, the mean ε₂ of the transitions between bands has a local peak of 21 at 2.5 eV. For light polarised along c, the ε₂ of the transitions between bands is already over 1 at 0.3 eV, the lowest energy that is looked at, so no onset is given. It is over 1 at the plasmon, so no clear window, in which it would stay under 1, opens there.", "At 633 nm, depending on the polarisation, it reflects 48% across c and 42% along c, a contrast of 6 points.", "Between 0.5 and 5 eV, a small sphere of it in water absorbs with its most prominent peak at 1.26 eV, where its cross-section for each volume is 10 μm² per μm³ and ε is −3.2 + 5.0i for the polarisation that absorbs most. By 5 eV that cross-section has risen further, to 47. The sphere's plasmon needs ε₁ near −3.5 and a small ε₂.", "From 0.94 eV to 1.22 eV the crystal is hyperbolic: ε₁ is negative for one polarisation and positive for another, and in both larger in size than ε₂. The loss matters least at 1.08 eV, where ε is 12 + 6.6i across c and −13 + 6.8i along c. Its lower end is set by the positive ε₁, and just beyond it ε is 5.8 + 5.8i across c. Its upper end is set by the negative ε₁, and just beyond it ε is −4.8 + 5.2i along c."]}, "run_times": {"this_property": ["r²SCAN single point with independent-particle optics (9 atoms, 468 k-points, 144 bands, k·p interpolation between the k-points): 2.0 min on 4 vCPUs (AMD EPYC)."]}}